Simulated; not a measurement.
{"formula": "ErZn5", "space_group": "P6_3/mmc", "property": "electric field gradients and quadrupole couplings", "method": {"name": "r²SCAN", "program": "our DFT code", "known_error": "In our tests on 74 crystals, 83 quadrupole couplings of various elements lay typically 10% from the measured ones, and within 25% four times in five, though small ones can be far off."}, "notes": ["The gradients are for atoms at rest. Vzz is the tensor's principal value of largest size. A coupling is the size of eQVzz/h, for the isotope's tabulated quadrupole moment Q (Stone, IAEA, INDC(NDS)-0833, 2021). A site's number counts its element's sites in the structure's order.", "In our tests on five metals of lanthanides with 4f in the core, each relaxed in both codes, our DFT code's and VASP's gradients at atoms other than the lanthanide and Pt differed by up to a quarter, and small ones and their asymmetries by more.", "Any hyperfine field from the 4f moments of Er is left out.", "The remaining notes are on the crystal's structure and ground state.", "A real form can lie above another if it is made at high pressure or temperature. DFT can also misrank two forms, as r²SCAN puts rutile above anatase, and hcp Co above bcc.", "Er is calculated as trivalent, with its 4f electrons held in the core, so their moment and levels are left out. Its PAW file is pslibrary's, regenerated with an added f projector that was set by agreement with VASP."], "caution": "Some of these results are doubtful; see the notes after them.", "structure": {"cell": {"a": 8.753, "c": 8.878}, "sites": [["Er", "6h", 0.1894, 0.3788, 0.25], ["Zn", "2a", 0, 0, 0], ["Zn", "4f", "1/3", "2/3", 0.0143], ["Zn", "6g", 0.5, 0, 0], ["Zn", "6h", 0.568, 0.136, 0.25], ["Zn", "12k", 0.1608, 0.3216, 0.5931]], "relaxed_in": "r²SCAN", "starting_structure": "a calculated one from the Materials Project"}, "values": {"sites": {"Er": {"Vzz_1e21_V_per_m2": null}, "Zn1": {"Vzz_1e21_V_per_m2": 5.93, "asymmetry": 0.0, "Vzz_axis": "along c", "isotope": "67Zn", "quadrupole_coupling_size_MHz": 17.5, "highest_NQR_line_MHz": 5.25}, "Zn2": {"Vzz_1e21_V_per_m2": 1.21, "asymmetry": 0.0, "Vzz_axis": "along c", "isotope": "67Zn", "quadrupole_coupling_size_MHz": 3.57, "highest_NQR_line_MHz": 1.07}, "Zn3": {"Vzz_1e21_V_per_m2": -2.17, "asymmetry": 1.0, "isotope": "67Zn", "quadrupole_coupling_size_MHz": 6.39, "highest_NQR_line_MHz": 1.69}, "Zn4": {"Vzz_1e21_V_per_m2": 3.3, "asymmetry": 0.71, "Vzz_axis": "at right angles to c", "isotope": "67Zn", "quadrupole_coupling_size_MHz": 9.74, "highest_NQR_line_MHz": 2.7}, "Zn5": {"Vzz_1e21_V_per_m2": -0.51, "asymmetry": 0.53, "Vzz_axis": "towards a neighbouring Zn", "isotope": "67Zn", "quadrupole_coupling_size_MHz": 1.52, "highest_NQR_line_MHz": 0.434}}}, "ground_state": {"method": "r²SCAN", "program": "our DFT code", "energy_above_hull_meV_per_atom": 12, "magnetic_order_without_4f_moments": "none"}, "notes_on_the_results": {"notes": ["In 10²¹ V/m², Vzz comes out as −6.45 (asymmetry 0.72) at Er. That isn't given as a value, since the 4f electrons are frozen as a round shell, which leaves out their own gradient.", "At Zn2, a coarser mesh of k-points changes the gradient by 10%.", "At Zn3, a coarser mesh of k-points changes the gradient by 5%.", "At Zn5, a coarser mesh of k-points changes the gradient by 9%.", "Where the asymmetry is near 1, Vzz's sign and axis say little.", "The remaining notes are on the crystal's structure and ground state.", "Another structure of this formula, one from the Materials Project in space group P6/mmm, lies 11 meV per atom below the crystal."]}, "run_times": {"this_property": ["Our DFT code, r²SCAN single point with electric field gradients, 2 runs (36 atoms): 39 s (5×5×5 k-mesh) and 80 s (6×6×6 k-mesh) on 16 vCPUs (Intel Xeon)."]}}